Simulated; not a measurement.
{"formula": "Zn3(VO)2(PO4)4", "space_group": "Fmm2", "property": "Bader charges", "method": {"name": "r²SCAN, with Bader's analysis of the density", "program": "our DFT code", "known_error": "In our tests on over 100 crystals, our DFT code's and VASP's mean charges of an element differed by 0.01 e in the median, and by about 0.3 e at most, in perchlorates, where our DFT code's match a calculation with all the electrons."}, "notes": ["Sites are numbered by element in the order of the structure's list, and are given only where an element's atoms differ by 0.05 e or more.", "A Bader charge is not an oxidation state: in a salt it's usually smaller, and in an alloy it also counts how the atoms share the space.", "Our own script averages the atoms' charges, and gives any maximum of the density on a bond between two like atoms of a non-metal or metalloid to those atoms.", "The remaining notes are on the crystal's structure and ground state.", "The gap in r²SCAN is typically 20 to 30% too narrow, by our tests."], "values": {"mean_charges_e": {"Zn": 1.46, "V": 2.34, "P": 3.89, "O": -1.37}, "charges_of_unlike_sites_e": {"O1": -0.68, "O2": -1.51, "O3": -1.52, "O4": -1.48, "O5": -1.51, "O6": -1.42, "O7": -1.39}, "mean_basin_volumes_Å3": {"Zn": 10.4, "V": 7.0, "P": 2.8, "O": 16.1}}, "structure": {"cell": {"a": 12.156, "b": 12.318, "c": 9.282}, "sites": [["Zn", "4a", 0, 0, 0], ["Zn", "8c", 0, 0.119, 0.3936], ["V", "8b", 0.25, 0.25, 0.2121], ["P", "8c", 0, 0.1889, 0.7412], ["P", "8d", 0.1953, 0, 0.2383], ["O", "8b", 0.25, 0.25, 0.0437], ["O", "8c", 0, 0.1161, 0.8673], ["O", "8c", 0, 0.1416, 0.5935], ["O", "8d", 0.1109, 0, 0.3637], ["O", "8d", 0.1398, 0, 0.0939], ["O", "16e", 0.0985, 0.2274, 0.2623], ["O", "16e", 0.2318, 0.1027, 0.7586]], "relaxed_in": "r²SCAN", "starting_structure": "a calculated one from the Alexandria database"}, "ground_state": {"method": "r²SCAN", "program": "our DFT code", "energy_above_hull_meV_per_atom": 48, "magnetic_order": "none"}, "run_times": {"this_property": ["Our DFT code, r²SCAN single point with Bader charges (27 atoms, 5×5×5 k-mesh): 15 s on 16 vCPUs (AMD EPYC)."]}}